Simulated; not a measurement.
{"formula": "C16H12N2S2", "space_group": "P2_1/m", "property": "Bader charges", "method": {"name": "r²SCAN+rVV10, with Bader's analysis of the density", "program": "our DFT code", "known_error": "In our tests on over 100 crystals, our DFT code's and VASP's mean charges of an element differed by 0.01 e in the median, and by about 0.3 e at most, in perchlorates, where our DFT code's match a calculation with all the electrons."}, "notes": ["Sites are numbered by element in the order of the structure's list, and are given only where an element's atoms differ by 0.05 e or more.", "A Bader charge is not an oxidation state: in a salt it's usually smaller, and in an alloy it also counts how the atoms share the space.", "Our own script averages the atoms' charges, and gives any maximum of the density on a bond between two like atoms of a non-metal or metalloid to those atoms."], "caution": "The crystal's structure or ground state is in some doubt; see the notes after the results.", "structure": {"cell": {"a": 5.174, "b": 18.167, "c": 7.015, "beta": 110.22}, "sites": [["C", "2e", -0.003, 0.25, 0.2292], ["C", "2e", 0.8648, 0.25, 0.372], ["C", "4f", 0.0115, 0.1183, 0.215], ["C", "4f", 0.0721, 0.1856, 0.1485], ["C", "4f", 0.1201, 0.6172, 0.6386], ["C", "4f", 0.1938, 0.6805, 0.5613], ["C", "4f", 0.2059, 0.2113, 0.0085], ["C", "4f", 0.3345, 0.1758, 0.8879], ["C", "4f", 0.4668, 0.5625, 0.2819], ["H", "4f", 0.0597, 0.0666, 0.1577], ["H", "4f", 0.1621, 0.5641, 0.5847], ["H", "4f", 0.2954, 0.6786, 0.4493], ["H", "4f", 0.2617, 0.5865, 0.2193], ["H", "4f", 0.4251, 0.0848, 0.5673], ["H", "4f", 0.4514, 0.5028, 0.2877], ["N", "4f", 0.4558, 0.2133, 0.7781], ["S", "4f", 0.34, 0.0796, 0.8824]], "relaxed_in": "r²SCAN+rVV10", "starting_structure": "a measured one from the Crystallography Open Database"}, "values": {"mean_charges_e": {"C": 0.02, "H": 0.07, "N": -0.67, "S": 0.1}, "charges_of_unlike_sites_e": {"C1": -0.02, "C2": 0.01, "C3": -0.03, "C4": -0.02, "C5": -0.03, "C6": -0.04, "C7": 0.01, "C8": 0.41, "C9": -0.14, "H1": 0.06, "H2": 0.04, "H3": 0.11, "H4": 0.08, "H5": 0.07, "H6": 0.05}, "mean_basin_volumes_Å3": {"C": 10.0, "H": 6.1, "N": 13.6, "S": 24.2}}, "ground_state": {"method": "r²SCAN+rVV10", "program": "our DFT code", "energy_above_hull_meV_per_atom": 219, "magnetic_order": "none"}, "notes_on_the_results": {"notes": ["The remaining notes are on the crystal's structure and ground state.", "In our tests on crystals of molecules, so narrow a gap in r²SCAN+rVV10 was typically 25 to 40% narrower than HSE06's, which may itself be too narrow."]}, "run_times": {"this_property": ["Our DFT code, r²SCAN+rVV10 single point with Bader charges (64 atoms, 84 k-points): 38 s on 16 vCPUs (AMD EPYC)."]}}